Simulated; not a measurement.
{"formula": "GdVO4", "space_group": "P4/nbm", "property": "Bader charges", "method": {"name": "r²SCAN, with Bader's analysis of the density", "program": "our DFT code", "known_error": "In our tests on over 100 crystals, our DFT code's and VASP's mean charges of an element differed by 0.01 e in the median, and by about 0.3 e at most, in perchlorates, where our DFT code's match a calculation with all the electrons."}, "notes": ["A Bader charge is not an oxidation state: in a salt it's usually smaller, and in an alloy it also counts how the atoms share the space.", "Our own script averages the atoms' charges, and gives any maximum of the density on a bond between two like atoms of a non-metal or metalloid to those atoms.", "The remaining notes are on the crystal's structure and ground state.", "The gap in r²SCAN is typically 20 to 30% too narrow, by our tests.", "r²SCAN can choose the wrong magnetic order, or give one to a crystal that really has none."], "values": {"mean_charges_e": {"Gd": 2.25, "V": 2.3, "O": -1.14}, "mean_basin_volumes_Å3": {"Gd": 14.0, "V": 6.9, "O": 12.9}}, "structure": {"origin_choice": 2, "cell": {"a": 5.521, "c": 4.753}, "sites": [["Gd", "2a", 0.25, 0.25, 0], ["V", "2d", 0.75, 0.25, 0.5], ["O", "8m", 0.0815, 0.9185, 0.2641]], "relaxed_in": "r²SCAN", "starting_structure": "a calculated one from the Open Quantum Materials Database"}, "ground_state": {"method": "r²SCAN", "program": "our DFT code", "energy_above_hull_meV_per_atom": 75, "magnetic_order": "antiferromagnetic"}, "notes_on_the_results": {"notes": ["The remaining notes are on the crystal's structure and ground state.", "The crystal's relaxation began in space group P2/c with 12 atoms in the primitive cell, and ended within 0.03 Å of the higher symmetry of space group P4/nbm.", "The crystal lies 75 meV per atom above another structure of this formula, a measured one (COD 1527824) in space group I4_1/amd."]}, "run_times": {"this_property": ["Our DFT code, r²SCAN single point with Bader charges (12 atoms, 250 k-points, spin-polarised): 43 s on 16 vCPUs (AMD EPYC)."]}}